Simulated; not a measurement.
{"series": "Cl at the asymmetric 70° boundary (10 -6 -4 1)/(8 -6 -2 -9) of Ru (hcp)", "what_changes": "the coverage", "about": "These values are gathered from the members' own records, and the series may have further members that aren't given here. A pair of members is compared in the methods that have both. The methods disagree on it if two put it in opposite orders, each by more than any stated margin, and it's otherwise too close to tell if one is within that margin. Signs are counted likewise. A percentage is null where the mean size is within the margin. Agreement between methods doesn't show that they're right.", "quantities": [{"quantity": "the added specific resistance at 300 K, in fΩ m²", "methods_and_checks": ["Plane-wave DFT, of one flat boundary in a small repeat, which r²SCAN relaxed from learned potentials' proposals. Clean, it has about 0.76 fΩ m² in r²SCAN. A resistance is from the Landauer transmission, and leaves out the perfect crystals' ballistic one. We found no usable measurement of what a known amount of an impurity adds to a boundary's resistance. On elemental metals' clean boundaries this method missed its lab check, as in earlier studies, since real polycrystals resisted up to several times as much. These energies haven't been compared with measurements."], "members": [{"member": "1.99 per nm²", "note": "The host has changed its form, which the added resistance includes. With the guests taken out again, r²SCAN relaxes it to 0.79 eV a repeat above the clean form, where it has 0.845 fΩ m² against the clean form's 0.76.", "r²SCAN": 0.146, "PBEsol": 0.14, "LAK": 0.154}, {"member": "3.97 per nm²", "note": "The host has changed its form, which the added resistance includes. With the guests taken out again, r²SCAN relaxes it to 4.93 eV a repeat above the clean form, where it has 0.786 fΩ m² against the clean form's 0.76.", "r²SCAN": 0.244, "PBEsol": 0.228, "LAK": 0.263}, {"member": "7.94 per nm²", "note": "The host has changed its form, which the added resistance includes. With the guests taken out again, r²SCAN relaxes it to 13.99 eV a repeat above the clean form, where it has 1.17 fΩ m² against the clean form's 0.76. Fewer than two of the independent searches ended on a form that r²SCAN puts within 0.03 J/m² of this one, so a lower one may well exist. Moments lower the cell with its guests by 0.01 eV in r²SCAN (with up to 0.5 μB). Not every method gains by them, so they may be a functional's error. The energy takes that state, unrelaxed, but the structure and the resistance are those of the higher state without spin.", "r²SCAN": 0.568, "PBEsol": 0.539, "LAK": 0.6}], "agreement": {"margin": 0.01, "all methods": {"on_each_member's_sign": {"agree": 3, "disagree": 0}, "on_each_pair's_order": {"agree": 3, "disagree": 0}}, "PBEsol against r²SCAN": {"on_each_member's_sign": {"agree": 3, "disagree": 0}, "on_each_pair's_order": {"agree": 3, "disagree": 0}, "mean_difference": -0.017, "mean_absolute_difference_as_percent_of_the_mean_size": 5.3, "mean_absolute_difference_in_changes_between_members_as_percent_of_their_mean_size": 5.5}, "LAK against r²SCAN": {"on_each_member's_sign": {"agree": 3, "disagree": 0}, "on_each_pair's_order": {"agree": 3, "disagree": 0}, "mean_difference": 0.0197, "mean_absolute_difference_as_percent_of_the_mean_size": 6.2, "mean_absolute_difference_in_changes_between_members_as_percent_of_their_mean_size": 5.7}}}, {"quantity": "the segregation energy from the bulk, in eV for each guest, which favours the boundary if negative", "methods_and_checks": ["Plane-wave DFT, of one flat boundary in a small repeat, which r²SCAN relaxed from learned potentials' proposals. Clean, it has about 0.76 fΩ m² in r²SCAN. A resistance is from the Landauer transmission, and leaves out the perfect crystals' ballistic one. We found no usable measurement of what a known amount of an impurity adds to a boundary's resistance. On elemental metals' clean boundaries this method missed its lab check, as in earlier studies, since real polycrystals resisted up to several times as much. These energies haven't been compared with measurements."], "members": [{"member": "1.99 per nm²", "note": "The host has changed its form, which the added resistance includes. With the guests taken out again, r²SCAN relaxes it to 0.79 eV a repeat above the clean form, where it has 0.845 fΩ m² against the clean form's 0.76.", "r²SCAN": -3.34, "PBEsol": -3.16, "RPBE": -3.05}, {"member": "3.97 per nm²", "note": "The host has changed its form, which the added resistance includes. With the guests taken out again, r²SCAN relaxes it to 4.93 eV a repeat above the clean form, where it has 0.786 fΩ m² against the clean form's 0.76.", "r²SCAN": -3.63, "PBEsol": -3.38, "RPBE": -3.36}, {"member": "7.94 per nm²", "note": "The host has changed its form, which the added resistance includes. With the guests taken out again, r²SCAN relaxes it to 13.99 eV a repeat above the clean form, where it has 1.17 fΩ m² against the clean form's 0.76. Fewer than two of the independent searches ended on a form that r²SCAN puts within 0.03 J/m² of this one, so a lower one may well exist. Moments lower the cell with its guests by 0.01 eV in r²SCAN (with up to 0.5 μB). Not every method gains by them, so they may be a functional's error. The energy takes that state, unrelaxed, but the structure and the resistance are those of the higher state without spin.", "r²SCAN": -3.95, "PBEsol": -3.61, "RPBE": -3.72}], "agreement": {"margin": 0.1, "all methods": {"on_each_member's_sign": {"agree": 3, "disagree": 0}, "on_each_pair's_order": {"agree": 3, "disagree": 0}}, "PBEsol against r²SCAN": {"on_each_member's_sign": {"agree": 3, "disagree": 0}, "on_each_pair's_order": {"agree": 3, "disagree": 0}, "mean_difference": 0.257, "mean_absolute_difference_as_percent_of_the_mean_size": 7.1, "mean_absolute_difference_in_changes_between_members_as_percent_of_their_mean_size": 26.2}, "RPBE against r²SCAN": {"on_each_member's_sign": {"agree": 3, "disagree": 0}, "on_each_pair's_order": {"agree": 3, "disagree": 0}, "mean_difference": 0.263, "mean_absolute_difference_as_percent_of_the_mean_size": 7.2, "mean_absolute_difference_in_changes_between_members_as_percent_of_their_mean_size": 9.8}}}]}